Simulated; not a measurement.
{"formula": "SrZrSiO5", "space_group": "C2/c", "property": "elastic stiffness", "method": {"name": "r²SCAN, from the stresses under strains of about 1% with the atoms relaxed, at 0 K", "program": "dft", "known_error": "In our tests of r²SCAN on semiconductors and insulators without moments, the bulk modulus was typically 6% from the measured one (167 crystals), and the shear modulus 4%, mostly too high (57)."}, "notes": ["The constants are the independent ones, in Voigt's notation, with x along a and y in the plane of a and b.", "The first three moduli are a polycrystal's, as Hill's means of Reuss's and Voigt's bounds, and they give the sound speeds and the Debye temperature. The hydrostatic bulk modulus is a single crystal's, in the limit of zero pressure. The minimum conductivity is Cahill's estimate of what vibrations alone would carry in the same solid fully disordered, at high temperature, and isn't the crystal's.", "An elastically stable crystal can still have unstable vibrations.", "The remaining notes are on the crystal's structure and ground state.", "The gap in r²SCAN is typically 20 to 30% too narrow, by our tests."], "caution": "Some of these results are doubtful; see the notes after them.", "values": {"bulk_modulus_GPa": 119, "shear_modulus_GPa": 55.8, "young_modulus_GPa": 145, "poisson_ratio": 0.3, "elastically_stable": true, "elastic_constants_GPa": {"C11": 186, "C12": 69.7, "C13": 58.4, "C22": 308, "C23": 87.4, "C33": 195, "C44": 35.0, "C55": 84.8, "C66": 53.5, "C15": 47.8, "C25": 6.1, "C35": -17.6, "C46": 22.3}, "density_g_per_cm3": 4.41, "hydrostatic_bulk_modulus_GPa": 113, "bulk_modulus_bounds_GPa": [113, 124], "shear_modulus_bounds_GPa": [45.4, 66.2], "universal_anisotropy_index": 2.4, "bulk_over_shear_modulus": 2.13, "young_moduli_along_x_y_z_GPa": [130, 258, 149], "linear_compressibilities_along_x_y_z_per_TPa": [4.4, 1.44, 2.99], "longitudinal_sound_speed_km_per_s": 6.62, "transverse_sound_speed_km_per_s": 3.56, "mean_sound_speed_km_per_s": 3.97, "debye_temperature_K": 497, "minimum_lattice_thermal_conductivity_W_per_m_K": 1.3}, "structure": {"cell": {"a": 6.883, "b": 9.187, "c": 7.451, "beta": 113.41}, "sites": [["Sr", "4e", 0, 0.3348, 0.25], ["Zr", "4a", 0, 0, 0], ["Si", "4e", 0, 0.683, 0.25], ["O", "4e", 0, 0.078, 0.25], ["O", "8f", 0.0968, 0.2138, 0.6245], ["O", "8f", 0.1792, 0.4264, 0.9017]], "relaxed_in": "r²SCAN", "starting_structure": "a calculated one from the Alexandria database"}, "ground_state": {"method": "r²SCAN", "program": "dft", "energy_above_hull_meV_per_atom": 18, "magnetic_order": "none"}, "notes_on_the_results": {"notes": ["The crystal is so anisotropic that its polycrystal's shear modulus, and what follows from that, is only a rough guide."]}, "run_times": {"this_property": ["r²SCAN relaxation in a fixed cell for the elastic constants, 9 runs (16 atoms, 100 k-points): from 8 s (1 step) to 24 s (6 steps) on 16 vCPUs (AMD EPYC), summing to 2.6 min."]}}